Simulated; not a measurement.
{"formula": "NiCoCrO4", "space_group": "P4_122", "property": "refractive index and optical absorption", "method": {"name": "r²SCAN+U by independent particles, moved to HSE06's gap, without excitons, local fields, phonons or spin–orbit coupling", "program": "dft", "known_error": "We have no test on magnets, and in our tests on 54 other crystals with direct gaps over 1.2 eV, it missed the refractive index measured below the gap by 3% on average."}, "notes": ["HSE06 can hold up moments and open a false gap in a compound that is really a metal, as many with one d electron or a mixed valence are.", "The onsets share the error of HSE06's gap. In our tests on 44 magnetic insulators of 3d metals, HSE06 missed the measured gap, mostly an edge of absorption, by 0.7 eV on average, and was usually too wide.", "The remaining notes are on the crystal's structure and ground state.", "In our tests on oxides, the gap in r²SCAN with a U missed measured ones by 0.5 eV on average, and was about as often too wide as too narrow.", "r²SCAN+U can choose the wrong magnetic order, or give one to a crystal that really has none."], "caution": "Some of these results are doubtful; see the notes after them.", "structure": {"cell": {"a": 5.816, "c": 8.346}, "sites": [["Ni", "4a", 0, 0.251, 0], ["Co", "4c", 0.2453, 0.2453, 0.375], ["Cr", "4b", 0.5, 0.249, 0], ["O", "8d", 0.0134, 0.2574, 0.7544], ["O", "8d", 0.2591, 0.4886, 0.9872]], "relaxed_in": "r²SCAN+U (U = 2.4 eV on Ni, 2.3 eV on Co and 1 eV on Cr)", "starting_structure": "a calculated one from the Open Quantum Materials Database"}, "values": {"refractive_index_at_long_wavelengths": 2.53, "electronic_permittivity": 6.38, "refractive_index_at_589_nm": 3.1, "refractive_index_at_589_nm_by_polarisation": {"across c": 3.13, "along c": 3.03}, "birefringence_at_long_wavelengths": 0.088, "birefringence_at_589_nm": 0.098, "abbe_number": null, "onset_of_direct_absorption_at_1_per_μm_eV": 1.77, "onset_above_band_gap_eV": 0.1, "onset_of_direct_absorption_at_10_per_μm_eV": 2.19, "direct_absorption_at_589_nm_per_μm": 7.2, "efficiency_of_an_ideal_solar_cell_0.5_μm_thick_by_direct_absorption_percent": 26.1}, "ground_state": {"method": "r²SCAN+U", "program": "dft", "energy_above_hull_meV_per_atom": 22, "magnetic_order": "ferrimagnetic"}, "notes_on_the_results": {"notes": ["Every transition is moved up by 1.28 eV, which makes the least direct gap 1.71 eV, as in HSE06. The band gap in HSE06 is 1.67 eV, and without phonons nothing is absorbed between the two.", "The transition across r²SCAN+U's least direct gap, at Γ, is forbidden or nearly so: its Kane energy 2|p|²/m is under 0.01 eV. No transition at that point up to 3.0 eV higher has a mean Kane energy of 1 eV.", "The polarisations' onsets lie close together: their spread, from where one reaches 1 per μm to where all do, is 0.03 eV.", "Up to 9 eV, the mean ε₂, smoothed by 0.1 eV, has peaks of 6.2 at 2.4 eV, 5.5 at 3.6 eV and 6.2 at 7.6 eV.", "Light of 589 nm lies above the direct gap, so the index there is the real part of a complex one, which we haven't tested and which can change fast with the wavelength. The mean index doesn't rise from 656 nm to 486, where it is 3.03 and 2.40, so it has no Abbe number.", "Sunlight (AM1.5G) offers 23.5 mA/cm² above the band gap of 1.67 eV, of which a film 500 nm thick on a mirror, with no reflection at its front, absorbs 20.7. With only the radiative loss of a perfect absorber with that gap, a film's efficiency would be 26.1%. That is as uncertain as the absorption near the edge.", "The shift exceeds the gap that it corrects, so the strength of the absorption near the edge is uncertain. Where that absorption is strong, the index is uncertain too, even at long wavelengths. In a magnet one shift for all transitions is crude, and those within an ion's own shell, which colour many such crystals, are missing."]}, "run_times": {"this_property": ["HSE06 single point with band energies (28 atoms, 32 k-points, bands at 3 k-points, spin-polarised): 80 s on 16 vCPUs (AMD EPYC).", "r²SCAN+U single point with independent-particle optics (28 atoms, 288 k-points, 144-point k-mesh for the optics, 277 bands, k·p interpolation between the k-points, spin-polarised): 3.1 min on 16 vCPUs (AMD EPYC).", "r²SCAN+U single point with independent-particle optics (28 atoms, 288 k-points, 1 k-point for the optics, 92 empty bands, spin-polarised): 3.1 min on 16 vCPUs (AMD EPYC).", "Together these used 2.0 vCPU-hours."]}}